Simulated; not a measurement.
{"formula": "KRhH2F8", "space_group": "P-1", "property": "band gap", "method": {"name": "HSE06, without phonons or spin–orbit coupling", "program": "dft", "known_error": "In our one test on a magnet of a 4d or 5d metal HSE06's gap was about 2 eV wider than the measured one, and in 44 magnetic insulators of 3d metals it missed by 0.7 eV on average."}, "notes": ["Whether the gap is direct is judged in the zone of the magnetic cell, which is twice as large as the crystal's primitive cell and folds its bands.", "The remaining notes are on the crystal's structure and ground state.", "r²SCAN+rVV10 can choose the wrong magnetic order, or give one to a crystal that really has none."], "caution": "The crystal's structure or ground state is in some doubt; see the notes after the results.", "values": {"band_gap_eV": 2.14, "gap_type": "direct", "least_direct_gap_eV": 2.14}, "structure": {"cell": {"a": 4.79, "b": 4.739, "c": 7.482, "alpha": 97.58, "beta": 90.32, "gamma": 110.29}, "sites": [["K", "1a", 0, 0, 0], ["Rh", "1b", 0, 0, 0.5], ["H", "2i", 0.43, 0.6629, 0.2001], ["F", "2i", 0.23, 0.7637, 0.4971], ["F", "2i", 0.2417, 0.2186, 0.331], ["F", "2i", 0.2388, 0.2616, 0.7011], ["F", "2i", 0.3059, 0.6491, 0.0976]], "relaxed_in": "r²SCAN+rVV10", "starting_structure": "a calculated one from the Alexandria database"}, "ground_state": {"method": "r²SCAN+rVV10", "program": "dft", "energy_above_hull_meV_per_atom": 37, "band_gap_eV": 0.4, "magnetic_order": "antiferromagnetic"}, "notes_on_the_results": {"notes": ["The remaining notes are on the crystal's structure and ground state.", "The ground state leaves out spin–orbit coupling, which is strong on Rh, and can change or remove the moments, and with them the order and any gap."]}, "run_times": {"this_property": ["HSE06 single point with band energies (24 atoms, 36 k-points, bands at 6 k-points, spin-polarised): 1.7 min on 16 vCPUs (Intel Xeon)."]}}